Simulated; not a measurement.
{"formula": "PuI4", "space_group": "P-1", "property": "one free layer's structure and bands, and the energy to peel it off the crystal", "method": {"name": "r²SCAN+rVV10, with HSE06 for the gap that is marked so", "program": "dft", "known_error": "Layers with moments or a Hubbard U are all but untested against measurement, and in our tests of r²SCAN+rVV10 on others its exfoliation energies lay within the wide scatter of measurements for three crystals and 35% under the one measurement for a fourth, the gaps of 11 monolayers were on average a fifth narrower than tunnelling spectra give on a substrate (which itself narrows them), and the ionisation energies of three dichalcogenides were within 0.15 eV of the usual values on a substrate, so that with the narrow gaps their affinities came out 0.4 to 0.6 eV too large, while wide-gap BN's ionisation energy was 1.5 eV too small. Those tests were all without HSE06."}, "notes": ["The gap is called direct or indirect in the zone of the layer's magnetic cell.", "Here k is in the reciprocal vectors of the layer's cell.", "The f electrons may fill other orbitals in each run in HSE06 or with spin–orbit coupling, which isn't checked, so those gaps are less sure.", "The layer's other figures leave out spin–orbit coupling.", "The free layer keeps the order of spins that it has within the crystal, and no other was tried.", "The shortest contact between the crystal's layers is I–I.", "The layer was relaxed with about 14 Å of vacuum between its images, keeping its symmetry, and wasn't tested for distortions or unstable vibrations. Its cell is converged to about 0.3% by its stress, with any steps made between relaxations in fixed cells.", "The space group and the ground state are the bulk crystal's, as are the sizes of the errors in the later notes, though their warnings about the method hold for the layer too.", "The remaining notes are on the crystal's structure and ground state.", "A partly filled 5f shell has several states in r²SCAN, and a calculation can end in one that is up to 0.1 eV per atom above the lowest, with another gap and another ranking of the magnetic orders. An order of the 5f electrons can distort a crystal far more here than it really does: in our tests it strained a cubic one by 3.5%.", "r²SCAN puts the filled 5f levels of plutonium too high and the empty ones too low, so the real gap may be much wider than r²SCAN's, as it was by 1.5 to 2 eV in our tests of three dioxides.", "r²SCAN+rVV10 can choose the wrong magnetic order, or give one to a crystal that really has none."], "caution": "Some of these results are doubtful; see the notes after them.", "structure": {"free_layer": {"layer_group_in_its_standard_setting": "p-1", "cell": {"a": 7.819, "b": 14.859, "gamma": 102.51}, "columns": ["element", "x", "y", "height_Å", "moment_within_its_sphere_μB"], "atoms": [["Pu", 0.3018, 0.1026, -0.354, -4.39], ["Pu", 0.3018, 0.6026, -0.354, 4.39], ["Pu", 0.6982, 0.3974, 0.354, 4.39], ["Pu", 0.6982, 0.8974, 0.354, -4.39], ["I", 0.1625, 0.1872, -2.604, 0.14], ["I", 0.1625, 0.6873, -2.604, -0.14], ["I", 0.5048, 0.4673, -1.944, -0.07], ["I", 0.5048, 0.9673, -1.944, 0.07], ["I", 0.0271, 0.428, -1.428, -0.11], ["I", 0.0271, 0.928, -1.428, 0.11], ["I", 0.6727, 0.218, -1.223, -0.02], ["I", 0.6727, 0.7181, -1.223, 0.02], ["I", 0.3273, 0.2819, 1.223, 0.02], ["I", 0.3273, 0.782, 1.223, -0.02], ["I", 0.9729, 0.072, 1.428, 0.11], ["I", 0.9729, 0.572, 1.428, -0.11], ["I", 0.4952, 0.0327, 1.944, 0.07], ["I", 0.4952, 0.5327, 1.944, -0.07], ["I", 0.8375, 0.3127, 2.604, -0.14], ["I", 0.8375, 0.8127, 2.604, 0.14]], "relaxed_in": "r²SCAN+rVV10"}, "bulk_crystal": {"cell": {"a": 7.377, "b": 7.439, "c": 7.882, "alpha": 80.13, "beta": 77.03, "gamma": 84.12}, "sites": [["Pu", "2i", 0.2014, 0.0447, 0.1943], ["I", "2i", 0.0938, 0.7404, 0.0252], ["I", "2i", 0.1346, 0.7765, 0.5418], ["I", "2i", 0.3797, 0.3292, 0.2954], ["I", "2i", 0.4224, 0.177, 0.8085]], "relaxed_in": "r²SCAN+rVV10", "starting_structure": "a calculated one, made by putting other elements into a structure from the Materials Project or the Crystallography Open Database and relaxing it with the learned potential PET-OMat"}}, "values": {"exfoliation_energy_meV_per_Å2": 12.0, "exfoliation_energy_meV_per_atom": 68, "exfoliation_energy_from_a_better_stacking_meV_per_Å2": 12.5, "layer_band_gap_eV": 0.41, "layer_gap_is_direct": null, "layer_least_direct_gap_eV": 0.41, "layer_least_direct_gap_at": "Γ", "layer_band_gap_hse06_eV": 0.5, "layer_band_gap_with_spin_orbit_eV": 0.27, "layer_ionisation_energy_eV": 6.52, "layer_electron_affinity_eV": 6.11, "layer_magnetic_order": "antiferromagnetic", "layer_thickness_between_outermost_nuclei_Å": 5.21, "layer_strain_when_freed_percent": {"least": -0.8, "greatest": 0.9}, "layer_spacing_in_the_crystal_Å": 7.31, "shortest_contact_between_layers_Å": 3.98}, "ground_state": {"method": "r²SCAN+rVV10", "program": "dft", "energy_above_hull_meV_per_atom": 75, "magnetic_order": "antiferromagnetic"}, "notes_on_the_results": {"notes": ["By an estimate from runs of rigid layers, the crystal would gain 0.5 meV/Å² by sliding its layers to another stacking.", "The layer's gap comes out indirect, with its valence top at Γ and its conduction bottom at a point near k = (0.19, 0.02), but by under 0.1 eV, too little for the method to settle.", "In HSE06, by the DFT code, at the same positions and without spin–orbit coupling, the layer's gap is 0.50 eV. The crystal's gap in HSE06 is 0.35 eV.", "In the DFT code's r²SCAN+rVV10, the layer's gap is 0.27 eV with spin–orbit coupling and 0.41 eV without. The gaps alone don't show whether it has inverted the bands. The edges weren't searched for, so the gap with it may be narrower. The run with the coupling was started with the spins along the layer's normal.", "The cell given is the layer's magnetic one, with 2 times the area of its chemical cell.", "The layer keeps about the crystal's gap, which suggests that its f electrons fill the same orbitals. If they don't, the exfoliation energy may be far off.", "The remaining notes are on the crystal's structure and ground state.", "The crystal's relaxation began in space group C2/m with 10 atoms in the primitive cell, and didn't keep that symmetry.", "Another structure of this formula, one built by analogy with a form of ThI₄, in space group P2_1/c, lies 21 meV per atom below the crystal.", "The ground state's moments on plutonium are the spins alone, without the orbital moments that spin–orbit coupling brings. The real moments on plutonium, and their order, may be quite different, or they may vanish.", "The ground state's band edges weren't searched for again with spin–orbit coupling, so its gap with that may be too wide."]}, "run_times": {"this_property": ["r²SCAN+rVV10 single point, 12 runs (20 atoms, spin-polarised): from 3.8 min to 14 min (both of those: 60 k-points) on 16 vCPUs (Intel Xeon), summing to 89 min.", "r²SCAN+rVV10 relaxation in a fixed cell, 5 runs (20 atoms, 12 k-points, spin-polarised, cell with vacuum): from 14 min (3 steps) to 55 min (5 steps) on 16 vCPUs (Intel Xeon), summing to 2.4 h.", "r²SCAN+rVV10 single point with band energies, 5 runs (20 atoms, spin-polarised, cell with vacuum): from 5.2 min (12 k-points, bands at 29 k-points) to 9.5 min (12 k-points, bands at 45 k-points) on 16 vCPUs (Intel Xeon), summing to 37 min.", "HSE06 single point with band energies, 2 runs (20 atoms, 3 k-points, bands at 1 k-point, spin-polarised, cell with vacuum): 91 to 94 min each on 32 vCPUs (Intel Xeon).", "PBEsol+U single point, 3 runs (20 atoms, spin-polarised): from 16 s to 5.9 min (both of those: 4 k-points) on 4 vCPUs, summing to 11 min.", "PBEsol+U search for the lowest filling of the orbitals, with its SCF unconverged (20 atoms, 2 k-points, spin-polarised, cell with vacuum, light settings): 5.7 min on 4 vCPUs (Intel Xeon).", "HSE06 single point, 2 runs (20 atoms, 12 k-points, spin-polarised): 62 to 80 min each on 32 vCPUs (Intel Xeon).", "PBEsol+U single point, with its SCF unconverged (20 atoms, 4 k-points, spin-polarised): 76 s on 4 vCPUs (AMD EPYC).", "PBEsol+U search for the lowest filling of the orbitals (20 atoms, 4 k-points, spin-polarised, light settings): 12 min on 4 vCPUs (AMD EPYC).", "r²SCAN+rVV10+SOC single point with band energies (20 atoms, 6 k-points, bands at 13 k-points, cell with vacuum): 56 min on 16 vCPUs (Intel Xeon).", "Together these used 263 vCPU-hours."]}}